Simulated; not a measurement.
{"formula": "C26H29HgNO3", "space_group": "P1", "property": "orbital make-up of the electronic states", "method": {"name": "r²SCAN+rVV10, with Löwdin's projections of the states", "program": "our DFT code", "known_error": "In our tests on 61 crystals, our DFT code and VASP agreed within 0.05 eV on a centre and 1 point on a share nine times in ten, but another choice of orbitals often changes a share by 10 to 60% of itself, and typically moves a centre by 0.1 eV, or by 0.3 for an early metal's d and 0.7 for a metal's p."}, "notes": ["Our DFT code projects the states on free atoms' orbitals, made orthogonal by Löwdin's method, and our own script averages over energy, so counts and shares are approximate.", "A shell's centre is the mean energy of the middle 80% of its filled states, over all its element's atoms, and its marks are the means around their 10% and 90% points. Its count includes its share of the bonds, so a formally empty shell has one too.", "What a shell has below the lowest energy that is counted, as in the 2s bands of N, O and F, is left out, so its count can be short.", "Energies are from the valence-band top, and states are counted down to −12 eV, or −17 for Hg 5d. A shell may have gaps between its marks, so its centre is a mean and needn't be a level. Weight in a distant band can pull a mark far out, and the centre too.", "The shares of the highest filled and the lowest empty state are means over any states that are degenerate with them. Those within 0.3 eV can differ, since a flatter band nearby can outweigh that state.", "The rest of the states lies in shells that aren't named, such as most elements' outer s, or in no orbital, as between the atoms. Most metals' empty p shells aren't projected on, so their neighbours' counts and shares take in part of that weight.", "These states are calculated without spin–orbit coupling, which would split Hg 5d.", "The remaining notes are on the crystal's structure and ground state.", "In a crystal of molecules, the gap in r²SCAN+rVV10 was typically 35 to 45% narrower than by G₀W₀ in our tests."], "structure": {"cell": {"a": 5.103, "b": 10.106, "c": 11.086, "alpha": 71.73, "beta": 85.44, "gamma": 79.93}, "sites": [["N", "1a", -0.003, 0.0032, 0.0033], ["H", "1a", 0.0481, 0.6571, 0.8422], ["H", "1a", 0.0054, 0.21, 0.0161], ["H", "1a", 0.0288, 0.5916, 0.4095], ["H", "1a", 0.1201, 0.2348, 0.8214], ["H", "1a", 0.2, 0.8526, 0.8369], ["H", "1a", 0.1676, 0.5071, 0.7275], ["H", "1a", 0.2099, 0.4527, 0.588], ["H", "1a", 0.2719, 0.1827, 0.3525], ["H", "1a", 0.241, 0.3298, 0.1343], ["H", "1a", 0.3118, 0.3545, 0.9055], ["H", "1a", 0.3443, 0.0956, 0.7881], ["H", "1a", 0.3494, 0.8657, -0.0056], ["H", "1a", 0.4005, 0.0188, 0.0262], ["H", "1a", 0.4005, 0.0884, 0.5779], ["H", "1a", 0.453, 0.4723, 0.2296], ["H", "1a", 0.5464, 0.9793, 0.225], ["H", "1a", 0.5753, 0.5347, 0.7699], ["H", "1a", 0.5671, 0.4259, 0.4567], ["H", "1a", 0.6388, 0.0603, 0.3905], ["H", "1a", 0.6876, 0.1589, 0.0287], ["H", "1a", 0.6927, 0.3298, 0.6823], ["H", "1a", 0.7733, 0.7339, 0.7406], ["H", "1a", 0.752, 0.0911, 0.8513], ["H", "1a", 0.8718, 0.9568, 0.5079], ["H", "1a", 0.8969, 0.9331, 0.3549], ["H", "1a", 0.8583, 0.3529, 0.2912], ["H", "1a", 0.9107, 0.0838, 0.1559], ["H", "1a", 0.971, 0.9481, 0.7167], ["H", "1a", 0.9397, 0.5853, 0.6016], ["Hg", "1a", 0.8737, 0.6819, 0.1392], ["C", "1a", 0.0564, 0.2026, 0.6458], ["C", "1a", 0.123, 0.7503, 0.2389], ["C", "1a", 0.1361, 0.1467, 0.7823], ["C", "1a", 0.1456, 0.2154, 0.4249], ["C", "1a", 0.1425, 0.6769, 0.3687], ["C", "1a", 0.1479, 0.542, 0.625], ["C", "1a", 0.217, 0.1619, 0.5515], ["C", "1a", 0.2662, 0.9393, 0.0468], ["C", "1a", 0.27, 0.8602, 0.1875], ["C", "1a", 0.2991, 0.7117, 0.4477], ["C", "1a", 0.3653, 0.4038, 0.0758], ["C", "1a", 0.4032, 0.4186, 0.9471], ["C", "1a", 0.4313, 0.8947, 0.2665], ["C", "1a", 0.4484, 0.822, 0.3958], ["C", "1a", 0.4869, 0.4848, 0.1289], ["C", "1a", 0.5539, 0.5174, 0.8717], ["C", "1a", 0.6475, 0.5814, 0.0559], ["C", "1a", 0.6739, 0.5991, 0.9251], ["C", "1a", 0.7591, 0.9564, 0.4287], ["C", "1a", 0.7489, 0.3511, 0.4833], ["C", "1a", 0.8361, 0.7037, 0.8395], ["C", "1a", 0.8196, 0.2966, 0.6101], ["C", "1a", 0.8958, 0.1197, 0.0526], ["C", "1a", 0.9125, 0.3107, 0.3902], ["C", "1a", 0.9604, 0.0406, 0.8665], ["C", "1a", 0.9973, 0.9125, 0.82], ["O", "1a", 0.3142, 0.6469, 0.5755], ["O", "1a", 0.5969, 0.8496, 0.479], ["O", "1a", 0.8073, 0.8253, 0.8809]], "relaxed_in": "r²SCAN+rVV10", "starting_structure": "a measured one from the Crystallography Open Database"}, "values": {"filled_shells": {"N 2p": {"electrons_per_atom": 3.4, "centre_eV": -3.89, "lower_mark_eV": -8.5, "upper_mark_eV": -0.3}, "H 1s": {"electrons_per_atom": 0.7, "centre_eV": -5.87, "lower_mark_eV": -9.8, "upper_mark_eV": -3.0}, "Hg 5d": {"electrons_per_atom": 9.8, "centre_eV": -5.9, "lower_mark_eV": -7.2, "upper_mark_eV": -4.9}, "C 2p": {"electrons_per_atom": 2.8, "centre_eV": -5.27, "lower_mark_eV": -9.4, "upper_mark_eV": -1.5}, "O 2p": {"electrons_per_atom": 4.2, "centre_eV": -4.8, "lower_mark_eV": -8.5, "upper_mark_eV": -1.2}}, "shares_within_0.3_eV_of_the_valence_band_top_percent": {"C 2p": 51, "O 2p": 21, "N 2p": 17, "H 1s": 7, "Hg 5d": 1, "the rest": 4}, "shares_within_0.3_eV_of_the_conduction_band_bottom_percent": {"C 2p": 81, "H 1s": 2, "O 2p": 1, "the rest": 15}, "shares_of_the_highest_filled_state_percent": {"C 2p": 57, "O 2p": 24, "N 2p": 10, "H 1s": 5, "the rest": 3}, "shares_of_the_lowest_empty_state_percent": {"C 2p": 80, "H 1s": 2, "O 2p": 1, "the rest": 16}}, "ground_state": {"method": "r²SCAN+rVV10", "program": "our DFT code", "energy_above_hull_meV_per_atom": 208, "magnetic_order": "none"}, "notes_on_the_results": {"notes": ["The remaining notes are on the crystal's structure and ground state.", "Its volume ends 7% smaller than in the measured structure from which it began. The calculation leaves out thermal and zero-point expansion."]}, "run_times": {"this_property": ["Our DFT code, r²SCAN+rVV10 single point with density of states (60 atoms, 45 k-points, 396-point k-mesh for the density of states): 4.2 min on 16 vCPUs (AMD EPYC)."]}}